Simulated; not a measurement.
{"formula": "Y2Pt3CuGa4", "space_group": "P-4m2", "property": "plasma frequency and Fermi velocity", "method": {"name": "r²SCAN", "program": "The DFT code and BoltzTraP2 26.3.1", "known_error": "In our tests on 28 metals, its plasma frequencies missed the measured ones by 13% in the median and were mostly too high, most of all in the magnets Fe and FeSn, at 1.7 and 2.6 times the measured."}, "notes": ["BoltzTraP2 interpolated the bands from 720 irreducible k-points. The sums over the Fermi surface are at 300 K, without spin–orbit coupling. The plasma frequency is Drude's, unscreened. All electrons are taken to have one mean free path λ, which isn't calculated. Correlations that make electrons heavier are left out."], "values": {"plasma_frequency_eV": 4.8, "rms_fermi_velocity_1e5_m_per_s": 5.51, "resistivity_times_mean_free_path_1e-16_ohm_m2": 12.5, "lowest_plasma_frequency_eV": 2.79, "highest_plasma_frequency_eV": 5.53, "resistivity_times_mean_free_path_along_best_axis_1e-16_ohm_m2": 9.53, "resistivity_times_mean_free_path_along_worst_axis_1e-16_ohm_m2": 34.1}, "structure": {"cell": {"a": 4.13, "c": 10.608}, "sites": [["Y", "2g", 0, 0.5, 0.2511], ["Pt", "1a", 0, 0, 0], ["Pt", "2g", 0, 0.5, 0.6392], ["Cu", "1b", 0.5, 0.5, 0], ["Ga", "1c", 0.5, 0.5, 0.5], ["Ga", "1d", 0, 0, 0.5], ["Ga", "2g", 0, 0.5, 0.8706]], "relaxed_in": "r²SCAN", "starting_structure": "a calculated one from the Alexandria database"}, "ground_state": {"method": "r²SCAN", "program": "dft", "energy_above_hull_meV_per_atom": 24, "magnetic_order": "none"}, "notes_on_the_results": {"notes": ["The plasma frequency is 5.53 eV in the ab plane and 2.79 along c, with a root mean square of 4.80. On their own k-mesh, these sums have 0.53 states per eV and atom at the Fermi level.", "The resistivity times λ is 9.53 × 10⁻¹⁶ Ω m² in the ab plane and 34.1 along c, with a harmonic mean of 12.5."]}, "run_times": {"this_property": ["r²SCAN single point with band energies (10 atoms, 256 k-points, bands at 50 k-points): 23 s on 4 vCPUs (AMD EPYC).", "r²SCAN single point with band energies, 6 runs (10 atoms, 256 k-points): from 13 s (bands at 126 k-points) to 37 s (bands at 720 k-points) on 16 vCPUs (AMD EPYC), summing to 2.5 min.", "BoltzTraP2, band interpolation and Boltzmann transport, 4 runs (10 atoms, 9 bands): from 7 s (50 irreducible k-points) to 13 s (720 irreducible k-points) on 4 vCPUs (AMD EPYC), summing to 36 s.", "Together these used 44 vCPU-minutes."]}}